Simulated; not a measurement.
{"material": "amorphous SiO₂/largely crystalline HfO₂ with an oxide layer of 50% La and 50% Lu", "family": "dipole layers between amorphous silica and largely crystalline hafnia", "design": {"dopant": "La", "codopant": "Lu", "share": 50}, "added_cations_1e14_per_cm2": {"La": 3.63, "Lu": 3.63}, "method": "Learned potentials made this structure. NEP89 quenched the two films, and PET-MAD relaxed them, and then, with every mass set to 25 u, melted the middle of the stack at 5000 K, held it at 3200 K for 4.5 ps, cooled it to 1400 K in 9 ps and then to 100 K, and relaxed it. r²SCAN at 500 eV (PAW, Γ point, dipole correction) then relaxed it for up to 12 steps, towards 0.12 eV/Å. Atoms tagged 0 stayed where the potentials put them, and those tagged 2 moved as one body. The undoped stacks' and crystalline oxides' values were calculated beforehand in the DFT code, with the same PAW files. A threshold shift is the vacuum step of a blank, which is the same stack with a layer of HfO₂, less this stack's.", "check_against_measurements": "This method missed its check: for six elements, differences between mean shifts were 0.32 V off, where 0.25 was allowed and predicting no change gives 0.44. That supports a large change's direction, and not its size. The other quantities are unchecked. No measured shift was compared for Lu.", "limits": "There is no silicon channel, gate metal or fixed charge, and the layer was put at the interface by hand. The potentials have no explicit long-range electrostatics. PET-MAD's energies favour large dipoles more than r²SCAN's do, so it probably exaggerates differences between layers. The slab's free faces can set its gap. The melt's height is fixed by an assumed volume for each oxide, which the added thickness mostly repeats.", "note": "This is one small glass. Its step scatters from glass to glass by 0.6 to 1.2 V, depending on the layer, so only the mean of many is a prediction. A state's shares are as the DFT code divides it among the atoms, and another division would give other shares.", "zero_of_the_shifts": "The blank only adds HfO₂ to HfO₂, which should shift nothing, yet its vacuum step lies 0.26 ± 0.05 V from that of the stack with no layer, for an unknown cause. So the zero of these shifts is unsure by about that much, and those from the blank were mostly more negative than the measured ones.", "threshold_shift_of_all_cells_V": {"mean": -0.413, "standard_error": 0.068, "cells": 128, "mean_from_the_stack_with_no_layer": -0.148}, "r2SCAN": {"vacuum_step_hafnia_less_silica_eV": -1.491, "slab_gap_eV": 4.284, "highest_filled_state_shares": {"O": 0.91, "Si": 0.03, "Hf": 0.0, "La": 0.0, "Lu": 0.05}, "lowest_empty_state_shares": {"O": 0.4, "Si": 0.0, "Hf": 0.59, "La": 0.0, "Lu": 0.0}, "threshold_shift_V": -0.512, "largest_force_left_eV_per_angstrom": 0.113, "dopants": {"La": {"effective_coordination_number": 5.84, "oxygen_bond_angstrom": 2.433, "share_of_its_oxygens_on_Si": 0.5, "share_of_its_oxygens_on_Hf": 0.59}, "Lu": {"effective_coordination_number": 5.52, "oxygen_bond_angstrom": 2.216, "share_of_its_oxygens_on_Si": 0.75, "share_of_its_oxygens_on_Hf": 0.35}}, "Si_O_Si_bridges": 37, "oxygens_on_one_Si": 22, "O_O_bonds": 0}, "structure_from_the_learned_potentials": {"cell_angstrom": [10.5, 10.5, 30.0], "elements": "O O Si O Si Si Si O O O O Si O O O O O O O Si O Si O Si O Si Si O O Si O Si O O O O O Si O O Si O Si Si O O Si O O O O Si Si O O O Si O Si O O O O O O O O Si O Si Si O Hf O O Hf O Hf O O Hf O Hf O O O O O Hf Hf O O Hf O O O O Hf O O Hf O O O O O O O Hf Hf O O O O Hf O Hf O Hf Hf O O Hf Hf Hf O O Hf O O Hf O Hf O O O O Hf O Hf O O O O La La O La O O Lu O Lu La O O O O Lu O Lu O O O", "tags": "01110001101101101001010101101101101111000100010111111011000110001001110122111111122221211221121121211211112212212122222112221121222221112211212111111111111111111111", "positions_angstrom": [[1.367, 3.552, 9.236], [4.245, 4.904, 12.849], [6.846, 4.886, 9.757], [6.637, 8.794, 11.436], [2.68, 0.043, 7.441], [1.785, 3.06, 7.739], [7.221, 2.867, 6.124], [4.929, 9.666, 13.279], [9.044, 10.117, 11.069], [1.906, 1.447, 7.673], [7.862, 0.469, 14.047], [5.132, 8.655, 12.065], [5.672, 4.278, 8.828], [0.125, 6.901, 16.006], [5.184, 7.254, 12.856], [3.459, 10.0, 8.787], [10.218, 3.087, 16.543], [0.466, 3.497, 6.814], [2.461, 7.602, 8.766], [0.589, 1.742, 16.844], [6.526, 1.433, 5.723], [3.487, 4.951, 14.284], [8.234, 2.994, 7.477], [7.473, 10.026, 10.772], [9.153, 5.465, 6.747], [5.573, 5.753, 12.491], [6.896, 1.366, 13.029], [6.089, 9.77, 6.957], [6.798, 0.826, 11.49], [6.634, 2.425, 17.409], [8.081, 5.749, 9.065], [0.172, 10.12, 10.867], [0.741, 1.097, 10.436], [5.876, 3.805, 6.337], [0.034, 2.818, 13.766], [4.349, 4.109, 15.356], [6.084, 5.708, 10.965], [0.874, 2.701, 10.557], [10.291, 7.312, 8.06], [7.688, 7.738, 7.535], [4.943, 3.433, 7.648], [10.159, 6.656, 18.641], [8.811, 6.591, 7.868], [9.366, 3.856, 6.594], [3.839, 0.305, 6.293], [3.963, 8.551, 10.928], [5.399, 0.698, 6.69], [1.871, 3.042, 11.779], [8.84, 5.185, 12.235], [2.283, 1.355, 13.793], [2.082, 4.115, 14.126], [8.322, 5.794, 13.657], [8.584, 3.66, 11.692], [5.242, 8.067, 8.747], [7.474, 3.631, 10.533], [9.906, 3.196, 10.96], [3.756, 8.474, 9.318], [8.5, 3.417, 5.205], [6.584, 8.789, 8.125], [1.868, 4.814, 17.258], [3.016, 6.368, 14.913], [1.533, 9.385, 7.144], [3.312, 3.668, 7.438], [7.314, 9.8, 9.174], [7.191, 3.201, 16.126], [0.505, 9.265, 9.537], [5.182, 1.82, 7.88], [9.473, 7.085, 17.128], [5.556, 1.711, 13.808], [1.568, 2.693, 13.337], [1.046, 8.33, 8.323], [0.727, 9.582, 12.276], [8.495, 9.612, 23.261], [4.997, 0.548, 24.788], [8.411, 7.362, 13.985], [10.256, 7.975, 20.689], [1.581, 9.324, 21.177], [3.489, 3.516, 17.14], [8.432, 4.083, 21.09], [1.54, 4.077, 21.08], [10.273, 2.732, 20.694], [10.242, 5.48, 22.979], [1.49, 4.361, 23.265], [3.245, 0.224, 22.976], [3.243, 5.472, 22.97], [8.509, 9.239, 21.1], [10.245, 0.23, 22.968], [0.083, 9.182, 19.122], [1.527, 5.278, 19.303], [6.744, 6.948, 24.361], [1.492, 0.546, 24.789], [1.404, 6.776, 20.712], [3.695, 7.886, 16.154], [1.49, 2.989, 24.739], [3.259, 6.525, 19.037], [0.304, 1.278, 18.408], [4.989, 2.99, 24.743], [6.875, 2.599, 20.752], [3.242, 2.946, 22.783], [5.054, 4.896, 17.601], [6.729, 7.872, 20.68], [8.492, 5.8, 24.795], [6.69, 6.118, 19.412], [1.386, 1.514, 20.926], [3.232, 3.91, 19.211], [5.52, 7.177, 15.785], [10.243, 8.203, 22.782], [6.743, 8.201, 22.778], [4.855, 5.359, 19.557], [10.244, 6.95, 24.367], [4.994, 5.799, 24.784], [4.926, 9.277, 21.057], [10.245, 2.954, 22.781], [5.026, 2.159, 17.395], [3.245, 6.945, 24.358], [3.244, 8.198, 22.774], [10.245, 1.697, 24.363], [6.745, 0.229, 22.971], [6.745, 1.695, 24.366], [3.321, 2.523, 20.695], [10.262, 4.109, 19.221], [8.495, 0.547, 24.789], [1.494, 9.612, 23.26], [3.244, 1.695, 24.367], [8.542, 5.319, 19.318], [5.06, 4.006, 21.087], [8.493, 8.242, 24.734], [3.262, 7.969, 20.634], [4.993, 8.24, 24.732], [8.496, 2.988, 24.736], [4.993, 4.357, 23.264], [6.745, 5.476, 22.973], [8.494, 4.364, 23.266], [10.358, 0.652, 15.849], [8.646, 6.744, 20.735], [4.906, 6.804, 20.997], [1.496, 8.24, 24.733], [4.995, 9.611, 23.26], [5.222, 1.544, 20.554], [1.593, 0.015, 19.504], [1.496, 5.799, 24.79], [3.106, 1.275, 19.125], [6.739, 2.95, 22.785], [3.019, 9.124, 18.897], [0.393, 9.255, 14.453], [8.639, 10.259, 18.749], [8.595, 1.554, 20.485], [6.961, 8.949, 15.196], [8.292, 5.906, 17.243], [2.179, 2.015, 16.577], [3.98, 0.477, 14.593], [8.77, 8.528, 16.86], [6.463, 5.238, 16.056], [4.986, 10.446, 18.689], [7.927, 2.722, 12.888], [2.534, 9.11, 15.153], [6.731, 8.913, 19.017], [7.069, 3.286, 18.791], [0.497, 4.823, 15.554], [8.914, 4.837, 14.813], [8.884, 2.326, 14.962], [6.687, 5.347, 13.648], [7.209, 0.917, 17.385], [4.812, 9.624, 16.279]]}, "structure_after_r2SCAN": {"cell_angstrom": [10.5, 10.5, 30.0], "elements": "O O Si O Si Si Si O O O O Si O O O O O O O Si O Si O Si O Si Si O O Si O Si O O O O O Si O O Si O Si Si O O Si O O O O Si Si O O O Si O Si O O O O O O O O Si O Si Si O Hf O O Hf O Hf O O Hf O Hf O O O O O Hf Hf O O Hf O O O O Hf O O Hf O O O O O O O Hf Hf O O O O Hf O Hf O Hf Hf O O Hf Hf Hf O O Hf O O Hf O Hf O O O O Hf O Hf O O O O La La O La O O Lu O Lu La O O O O Lu O Lu O O O", "tags": "01110001101101101001010101101101101111000100010111111011000110001001110122111111122221211221121121211211112212212122222112221121222221112211212111111111111111111111", "positions_angstrom": [[1.367, 3.552, 9.236], [4.354, 5.12, 12.725], [6.845, 4.91, 9.738], [6.717, 8.911, 11.461], [2.68, 0.043, 7.441], [1.785, 3.06, 7.739], [7.221, 2.867, 6.124], [4.926, 9.766, 13.206], [9.11, 10.244, 11.013], [1.906, 1.447, 7.673], [7.914, 0.45, 13.954], [5.188, 8.744, 12.028], [5.672, 4.278, 8.828], [0.432, 6.752, 15.81], [5.448, 7.392, 12.896], [3.459, 10.0, 8.787], [10.448, 2.918, 16.492], [0.466, 3.497, 6.814], [2.461, 7.602, 8.766], [0.909, 1.62, 16.706], [6.526, 1.433, 5.723], [3.674, 5.139, 14.204], [8.234, 2.994, 7.477], [7.54, 10.124, 10.741], [9.153, 5.465, 6.747], [5.727, 5.886, 12.411], [6.97, 1.422, 12.985], [6.089, 9.77, 6.957], [6.847, 0.929, 11.425], [6.91, 2.376, 17.25], [8.081, 5.749, 9.065], [0.24, 10.117, 10.89], [0.947, 1.054, 10.518], [5.876, 3.805, 6.337], [0.284, 2.894, 13.803], [4.617, 4.226, 15.142], [6.142, 5.866, 10.865], [0.911, 2.666, 10.534], [10.291, 7.312, 8.06], [7.688, 7.738, 7.535], [4.943, 3.433, 7.648], [10.459, 6.549, 18.429], [8.811, 6.591, 7.868], [9.366, 3.856, 6.594], [3.839, 0.305, 6.293], [4.005, 8.52, 10.93], [5.399, 0.698, 6.69], [1.866, 3.239, 11.688], [9.061, 5.117, 12.048], [2.589, 1.53, 13.589], [2.291, 4.261, 14.031], [8.572, 5.771, 13.45], [8.646, 3.603, 11.595], [5.242, 8.067, 8.747], [7.423, 3.662, 10.56], [9.865, 2.978, 10.814], [3.756, 8.474, 9.318], [8.5, 3.417, 5.205], [6.584, 8.789, 8.125], [2.202, 4.651, 17.072], [3.279, 6.529, 14.896], [1.533, 9.385, 7.144], [3.312, 3.668, 7.438], [7.314, 9.8, 9.174], [7.497, 3.113, 15.962], [0.505, 9.265, 9.537], [5.182, 1.82, 7.88], [9.77, 6.948, 16.922], [5.651, 1.801, 13.76], [1.79, 2.835, 13.246], [1.046, 8.33, 8.323], [0.738, 9.503, 12.282], [9.0, 9.3, 22.993], [5.502, 0.235, 24.521], [8.723, 7.341, 13.717], [10.695, 7.73, 20.39], [2.132, 9.057, 20.872], [3.856, 3.45, 16.871], [8.908, 3.799, 20.847], [2.046, 3.768, 20.838], [10.763, 2.441, 20.398], [10.748, 5.168, 22.712], [1.996, 4.049, 22.997], [3.75, -0.088, 22.709], [3.748, 5.159, 22.703], [9.025, 8.981, 20.827], [10.75, -0.083, 22.701], [0.575, 8.971, 18.825], [2.022, 5.004, 19.122], [7.25, 6.635, 24.094], [1.998, 0.234, 24.522], [1.855, 6.531, 20.451], [3.943, 7.992, 16.259], [1.996, 2.676, 24.472], [3.761, 6.221, 18.854], [0.764, 1.157, 18.298], [5.495, 2.677, 24.476], [7.368, 2.325, 20.503], [3.748, 2.633, 22.515], [5.494, 4.646, 17.39], [7.215, 7.637, 20.413], [8.997, 5.488, 24.528], [7.149, 5.952, 19.167], [1.879, 1.219, 20.685], [3.688, 3.643, 18.963], [5.798, 7.13, 15.839], [10.749, 7.891, 22.515], [7.249, 7.889, 22.511], [5.376, 5.075, 19.353], [10.75, 6.638, 24.1], [5.499, 5.486, 24.517], [5.386, 9.004, 20.755], [10.75, 2.641, 22.514], [5.324, 2.009, 17.114], [3.75, 6.632, 24.09], [3.749, 7.885, 22.506], [10.751, 1.384, 24.095], [7.251, -0.084, 22.704], [7.25, 1.382, 24.099], [3.797, 2.238, 20.44], [10.727, 3.941, 19.035], [9.0, 0.234, 24.521], [1.999, 9.299, 22.993], [3.75, 1.382, 24.1], [8.974, 5.097, 19.111], [5.529, 3.724, 20.864], [8.999, 7.929, 24.467], [3.765, 7.68, 20.357], [5.498, 7.927, 24.465], [9.001, 2.676, 24.469], [5.499, 4.044, 22.996], [7.25, 5.164, 22.705], [9.0, 4.051, 22.999], [10.595, 0.513, 15.79], [9.107, 6.462, 20.571], [5.393, 6.528, 20.786], [2.002, 7.928, 24.466], [5.501, 9.298, 22.993], [5.704, 1.287, 20.321], [2.081, -0.249, 19.226], [2.001, 5.487, 24.523], [3.602, 0.969, 18.893], [7.244, 2.637, 22.518], [3.515, 8.767, 18.417], [0.58, 8.957, 14.477], [9.127, 10.061, 18.39], [9.069, 1.302, 20.177], [7.039, 8.778, 14.771], [8.659, 5.731, 17.046], [2.491, 1.894, 16.366], [4.095, 0.581, 14.635], [9.116, 8.387, 16.552], [6.796, 5.194, 15.832], [5.514, 10.247, 18.45], [8.079, 2.714, 12.865], [2.69, 9.208, 15.326], [7.256, 8.715, 18.778], [7.369, 3.228, 18.635], [0.649, 4.646, 15.454], [9.08, 4.838, 14.651], [9.117, 2.144, 14.861], [6.903, 5.411, 13.464], [7.562, 0.902, 17.382], [5.146, 9.614, 16.09]]}, "run_times": ["melt and quench of 2 cells with the learned potential PET-MAD, 64 runs (164 atoms): 2,017 to 5,329 s each on 4 vCPUs (AMD EPYC, Intel Xeon).", "r²SCAN relaxation, 128 runs (164 atoms): 129 to 757 s each on 16 vCPUs (AMD EPYC, Intel Xeon).", "HSE06 single point, 4 runs (164 atoms): 446 to 732 s each on 16 vCPUs (AMD EPYC, Intel Xeon)."]}